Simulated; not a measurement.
{"series": "Wet etching by HF, with 3 further water molecules: M(OH)₂(H₂O)–OM(OH)₂(H₂O)", "what_changes": "the element M", "about": "These values are gathered from the members' own records, and the series may have further members that aren't given here. A pair of members is compared in the methods that have both. The methods disagree on it if two put it in opposite orders, each by more than any stated margin, and it's otherwise too close to tell if one is within that margin. Signs are counted likewise. A percentage is null where the mean size is within the margin. Agreement between methods doesn't show that they're right.", "quantities": [{"quantity": "the free energy of the whole reaction with the neutral reagent, between separate molecules with no explicit water at 25 °C, in kJ/mol", "methods_and_checks": ["Each cluster is a free molecule, whose name gives the bond that breaks after a dash, or as atoms 1 and 2 of its SMILES, and one step's rate isn't a film's etch rate. The functionals' values are def2-TZVPD single points by PySCF 2.15.1, in SMD water unless another continuum is named, on B3LYP-D4's structures, which a learned potential proposed, and with B3LYP-D4's vibrations. Any CCSD(T) is Psi4 1.11's DLPNO, with MP2's correction to the basis limit and ωB97M-V's solvation. The separate reactants are the cluster alone, and the etchant with its waters, each at 1 mol/L but for water, which is pure.", "Against eight measured equilibria, ωB97M-V's net reactions are 28 kJ/mol (109%) too favourable for the four in which HF replaces a borate's OH, and 6 (47%) off on average for the rest.", "Against the NBS tables (Wagman et al., J. Phys. Chem. Ref. Data 11, Suppl. 2, 1982), ωB97M-V in SMD hydrates a lone HF 14 kJ/mol (43%) too weakly, and a water 4 kJ/mol (16%) too strongly, which by itself makes the side with HF too high."], "members": [{"member": "Ga(OH)₂(H₂O)–OGa(OH)₂(H₂O)", "note": "The form of [OH][Ga]([OH])(<-[OH2])[O][Ga]([OH])([OH])<-[OH2] that is used has OH(Ga) and OH(Ga)(Ga) in place of the named form's O(Ga)(Ga) and OH₂(Ga), since none was found that is clearly lower by ωB97M-V.", "ωB97M-V": -4.4, "PBE0-D3(BJ)": 2.7, "r²SCAN-D4": 0.9, "LC-ωPBE-D3(BJ)": -1.1, "CCSD(T)": -4.4, "ωB97M-V in C-PCM": 6.8}, {"member": "In(OH)₂(H₂O)–OIn(OH)₂(H₂O)", "note": "The form of [OH][In]([OH])(<-[OH2])[O][In]([OH])([OH])<-[OH2] that is used has OH(In) and OH(In)(In) in place of the named form's O(In)(In) and OH₂(In), since none was found that is clearly lower by ωB97M-V.", "ωB97M-V": -11.5, "PBE0-D3(BJ)": -5.7, "r²SCAN-D4": -6.1, "LC-ωPBE-D3(BJ)": -12.0, "CCSD(T)": -9.9, "ωB97M-V in C-PCM": -0.2}, {"member": "Sc(OH)₂(H₂O)–OSc(OH)₂(H₂O)", "note": "The form of [OH][Sc]([OH])(<-[OH2])[O][Sc]([OH])([OH])<-[OH2] that is used has OH(Sc) and OH(Sc)(Sc) in place of the named form's O(Sc)(Sc) and OH₂(Sc), since none was found that is clearly lower by ωB97M-V.", "ωB97M-V": -31.1, "PBE0-D3(BJ)": -24.0, "r²SCAN-D4": -28.5, "LC-ωPBE-D3(BJ)": -29.9, "CCSD(T)": -26.7, "ωB97M-V in C-PCM": -21.6}, {"member": "Y(OH)₂(H₂O)–OY(OH)₂(H₂O)", "note": "The form of [OH][Y]([OH])(<-[OH2])[O][Y]([OH])([OH])<-[OH2] that is used has OH(Y) and OH(Y)(Y) in place of the named form's O(Y)(Y) and OH₂(Y), since none was found that is clearly lower by ωB97M-V.", "ωB97M-V": -29.6, "PBE0-D3(BJ)": -22.9, "r²SCAN-D4": -26.9, "LC-ωPBE-D3(BJ)": -28.8, "CCSD(T)": -27.9, "ωB97M-V in C-PCM": -15.6}], "agreement": {"margin": 4.0, "all methods": {"on_each_member's_sign": {"agree": 2, "disagree": 1, "too_close_to_tell": 1}, "on_each_pair's_order": {"agree": 5, "disagree": 0, "too_close_to_tell": 1}}, "PBE0-D3(BJ) against ωB97M-V": {"on_each_member's_sign": {"agree": 3, "disagree": 0, "too_close_to_tell": 1}, "on_each_pair's_order": {"agree": 5, "disagree": 0, "too_close_to_tell": 1}, "mean_difference": 6.68, "mean_absolute_difference_as_percent_of_the_mean_size": 34.9, "mean_absolute_difference_in_changes_between_members_as_percent_of_their_mean_size": 4.4}, "r²SCAN-D4 against ωB97M-V": {"on_each_member's_sign": {"agree": 3, "disagree": 0, "too_close_to_tell": 1}, "on_each_pair's_order": {"agree": 5, "disagree": 0, "too_close_to_tell": 1}, "mean_difference": 4.0, "mean_absolute_difference_as_percent_of_the_mean_size": 20.9, "mean_absolute_difference_in_changes_between_members_as_percent_of_their_mean_size": 11.2}, "LC-ωPBE-D3(BJ) against ωB97M-V": {"on_each_member's_sign": {"agree": 3, "disagree": 0, "too_close_to_tell": 1}, "on_each_pair's_order": {"agree": 5, "disagree": 0, "too_close_to_tell": 1}, "mean_difference": 1.2, "mean_absolute_difference_as_percent_of_the_mean_size": 7.6, "mean_absolute_difference_in_changes_between_members_as_percent_of_their_mean_size": 12.0}, "CCSD(T) against ωB97M-V": {"on_each_member's_sign": {"agree": 4, "disagree": 0}, "on_each_pair's_order": {"agree": 5, "disagree": 0, "too_close_to_tell": 1}, "mean_difference": 1.93, "mean_absolute_difference_as_percent_of_the_mean_size": 10.1, "mean_absolute_difference_in_changes_between_members_as_percent_of_their_mean_size": 13.5}, "ωB97M-V in C-PCM against ωB97M-V": {"on_each_member's_sign": {"agree": 2, "disagree": 1, "too_close_to_tell": 1}, "on_each_pair's_order": {"agree": 5, "disagree": 0, "too_close_to_tell": 1}, "mean_difference": 11.5, "mean_absolute_difference_as_percent_of_the_mean_size": 60.1, "mean_absolute_difference_in_changes_between_members_as_percent_of_their_mean_size": 13.8}}}, {"quantity": "the free-energy barrier at 25 °C, in kJ/mol, as the largest rise from the separate reactants, their complex or an intermediate", "methods_and_checks": ["Each cluster is a free molecule, whose name gives the bond that breaks after a dash, or as atoms 1 and 2 of its SMILES, and one step's rate isn't a film's etch rate. The functionals' values are def2-TZVPD single points by PySCF 2.15.1, in SMD water unless another continuum is named, on B3LYP-D4's structures, which a learned potential proposed, and with B3LYP-D4's vibrations. Any CCSD(T) is Psi4 1.11's DLPNO, with MP2's correction to the basis limit and ωB97M-V's solvation. The separate reactants are the cluster alone, and the etchant with its waters, each at 1 mol/L but for water, which is pure. Every method's barrier is along the path whose top is the lowest found by ωB97M-V, though it may start from a minimum beside that path, and every method's highest free energy is on that same path, which needn't be the lowest by the other methods. These calculations missed their check against measurements. ωB97M-V's barriers are 13 kJ/mol (17%) off on average for molecules in water, and order 49 of 53 clearly different pairs rightly, but its differences are about as far off as the measured ones are large. Against films' etch rates it's 27 kJ/mol (30%) off for Si, Ge and their compounds, and 44 (54%) too low for metals' oxides. It orders only 24 of 35 clear pairs of films rightly, and wrongly makes nitride faster than silica in dilute HF, and Ge slower than Si in H₂O₂.", "A metal starts with at most four neighbours here, fewer than it has in many solids, and so may react far more easily than its film. Its levels include its uptake of water, which is taken to be fast, so they aren't like for like with a nonmetal's. It can take up only the case's own few waters, which it shares with any second metal, so it may still have too few."], "members": [{"member": "In(OH)₂(H₂O)–OIn(OH)₂(H₂O)", "note": "Binding first. The cluster's form has OH(In) and OH(In)(In) in place of the named form's O(In)(In) and OH₂(In), since none was found that is clearly lower by ωB97M-V.", "ωB97M-V": 38.4, "PBE0-D3(BJ)": 38.4, "r²SCAN-D4": 33.6, "LC-ωPBE-D3(BJ)": 37.0, "ωB97M-V in C-PCM": 42.5}, {"member": "Sc(OH)₂(H₂O)–OSc(OH)₂(H₂O)", "note": "Binding first. The cluster's form has OH(Sc) and OH(Sc)(Sc) in place of the named form's O(Sc)(Sc) and OH₂(Sc), since none was found that is clearly lower by ωB97M-V.", "ωB97M-V": 42.9, "PBE0-D3(BJ)": 33.0, "r²SCAN-D4": 34.1, "LC-ωPBE-D3(BJ)": 38.7, "ωB97M-V in C-PCM": 38.4}, {"member": "Y(OH)₂(H₂O)–OY(OH)₂(H₂O)", "note": "Binding first. The cluster's form has OH(Y) and OH(Y)(Y) in place of the named form's O(Y)(Y) and OH₂(Y), since none was found that is clearly lower by ωB97M-V.", "ωB97M-V": 43.8, "PBE0-D3(BJ)": 33.3, "r²SCAN-D4": 35.9, "LC-ωPBE-D3(BJ)": 39.2, "ωB97M-V in C-PCM": 59.8}], "agreement": {"margin": 4.0, "all methods": {"on_each_member's_sign": {"agree": 3, "disagree": 0}, "on_each_pair's_order": {"agree": 0, "disagree": 2, "too_close_to_tell": 1}}, "PBE0-D3(BJ) against ωB97M-V": {"on_each_member's_sign": {"agree": 3, "disagree": 0}, "on_each_pair's_order": {"agree": 0, "disagree": 2, "too_close_to_tell": 1}, "mean_difference": -6.8, "mean_absolute_difference_as_percent_of_the_mean_size": 16.3, "mean_absolute_difference_in_changes_between_members_as_percent_of_their_mean_size": null}, "r²SCAN-D4 against ωB97M-V": {"on_each_member's_sign": {"agree": 3, "disagree": 0}, "on_each_pair's_order": {"agree": 0, "disagree": 0, "too_close_to_tell": 3}, "mean_difference": -7.17, "mean_absolute_difference_as_percent_of_the_mean_size": 17.2, "mean_absolute_difference_in_changes_between_members_as_percent_of_their_mean_size": null}, "LC-ωPBE-D3(BJ) against ωB97M-V": {"on_each_member's_sign": {"agree": 3, "disagree": 0}, "on_each_pair's_order": {"agree": 0, "disagree": 0, "too_close_to_tell": 3}, "mean_difference": -3.4, "mean_absolute_difference_as_percent_of_the_mean_size": 8.2, "mean_absolute_difference_in_changes_between_members_as_percent_of_their_mean_size": null}, "ωB97M-V in C-PCM against ωB97M-V": {"on_each_member's_sign": {"agree": 3, "disagree": 0}, "on_each_pair's_order": {"agree": 1, "disagree": 1, "too_close_to_tell": 1}, "mean_difference": 5.2, "mean_absolute_difference_as_percent_of_the_mean_size": 19.7, "mean_absolute_difference_in_changes_between_members_as_percent_of_their_mean_size": null}}}, {"quantity": "the path's highest free energy above the separate reactants at 25 °C, in kJ/mol", "methods_and_checks": ["Each cluster is a free molecule, whose name gives the bond that breaks after a dash, or as atoms 1 and 2 of its SMILES, and one step's rate isn't a film's etch rate. The functionals' values are def2-TZVPD single points by PySCF 2.15.1, in SMD water unless another continuum is named, on B3LYP-D4's structures, which a learned potential proposed, and with B3LYP-D4's vibrations. Any CCSD(T) is Psi4 1.11's DLPNO, with MP2's correction to the basis limit and ωB97M-V's solvation. The separate reactants are the cluster alone, and the etchant with its waters, each at 1 mol/L but for water, which is pure. Every method's barrier is along the path whose top is the lowest found by ωB97M-V, though it may start from a minimum beside that path, and every method's highest free energy is on that same path, which needn't be the lowest by the other methods. These calculations missed their check against measurements. ωB97M-V's barriers are 13 kJ/mol (17%) off on average for molecules in water, and order 49 of 53 clearly different pairs rightly, but its differences are about as far off as the measured ones are large. Against films' etch rates it's 27 kJ/mol (30%) off for Si, Ge and their compounds, and 44 (54%) too low for metals' oxides. It orders only 24 of 35 clear pairs of films rightly, and wrongly makes nitride faster than silica in dilute HF, and Ge slower than Si in H₂O₂.", "A metal starts with at most four neighbours here, fewer than it has in many solids, and so may react far more easily than its film. Its levels include its uptake of water, which is taken to be fast, so they aren't like for like with a nonmetal's. It can take up only the case's own few waters, which it shares with any second metal, so it may still have too few."], "members": [{"member": "In(OH)₂(H₂O)–OIn(OH)₂(H₂O)", "ωB97M-V": -44.8, "PBE0-D3(BJ)": -20.4, "r²SCAN-D4": -52.5, "LC-ωPBE-D3(BJ)": -30.8, "ωB97M-V in C-PCM": -64.8}, {"member": "Sc(OH)₂(H₂O)–OSc(OH)₂(H₂O)", "ωB97M-V": -75.2, "PBE0-D3(BJ)": -47.7, "r²SCAN-D4": -70.7, "LC-ωPBE-D3(BJ)": -62.2, "ωB97M-V in C-PCM": -91.8}, {"member": "Y(OH)₂(H₂O)–OY(OH)₂(H₂O)", "ωB97M-V": -85.1, "PBE0-D3(BJ)": -64.5, "r²SCAN-D4": -83.3, "LC-ωPBE-D3(BJ)": -77.2, "ωB97M-V in C-PCM": -125.7}], "agreement": {"margin": 4.0, "all methods": {"on_each_member's_sign": {"agree": 3, "disagree": 0}, "on_each_pair's_order": {"agree": 3, "disagree": 0}}, "PBE0-D3(BJ) against ωB97M-V": {"on_each_member's_sign": {"agree": 3, "disagree": 0}, "on_each_pair's_order": {"agree": 3, "disagree": 0}, "mean_difference": 24.2, "mean_absolute_difference_as_percent_of_the_mean_size": 35.3, "mean_absolute_difference_in_changes_between_members_as_percent_of_their_mean_size": 17.1}, "r²SCAN-D4 against ωB97M-V": {"on_each_member's_sign": {"agree": 3, "disagree": 0}, "on_each_pair's_order": {"agree": 3, "disagree": 0}, "mean_difference": -0.467, "mean_absolute_difference_as_percent_of_the_mean_size": 6.8, "mean_absolute_difference_in_changes_between_members_as_percent_of_their_mean_size": 30.3}, "LC-ωPBE-D3(BJ) against ωB97M-V": {"on_each_member's_sign": {"agree": 3, "disagree": 0}, "on_each_pair's_order": {"agree": 3, "disagree": 0}, "mean_difference": 11.6, "mean_absolute_difference_as_percent_of_the_mean_size": 17.0, "mean_absolute_difference_in_changes_between_members_as_percent_of_their_mean_size": 15.1}, "ωB97M-V in C-PCM against ωB97M-V": {"on_each_member's_sign": {"agree": 3, "disagree": 0}, "on_each_pair's_order": {"agree": 3, "disagree": 0}, "mean_difference": -25.7, "mean_absolute_difference_as_percent_of_the_mean_size": 37.6, "mean_absolute_difference_in_changes_between_members_as_percent_of_their_mean_size": 59.6}}}]}